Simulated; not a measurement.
{"formula": "Hf6VAs2", "space_group": "P-62m", "property": "optical response and colour of a metal", "method": {"name": "r²SCAN", "program": "dft", "known_error": "In our tests on 21 metals, its reflectance near 633 nm missed the measured one by 4 percentage points in the median, but by 19 to 28 in copper, TiN and AuAl₂, and in an earlier test by 38 in VN."}, "notes": ["The spectrum is that of independent particles, without local fields or spin–orbit coupling. The free electrons' damping isn't calculated, but taken as 0.1 eV. The transitions between bands are smeared by 0.1 eV, and their lifetimes, which would smooth peaks and dips, are left out.", "A reflectance is a flat surface's at normal incidence, and the colour is that of its mirror reflection in daylight. They and ε are means over polarisations. The film is free-standing and has that mean ε, and the sunlight is AM1.5G. The sphere is far smaller than the wavelength, and a value for a range is a mean over photon energy.", "The lowest plasmon is taken as the first energy at which ε₁ rises through zero with an ε₂ under 2, or under 5 if that zero is sharp. The strongest peak of energy loss can lie far higher. Over 8 eV ε₁ often grazes zero, so the plasmon can be many eV wide, and another zero could have counted. Its energy hasn't been tested against measurement."], "values": {"unscreened_plasma_energy_of_free_electrons_eV": 2.28, "least_unscreened_plasma_energy_over_polarisations_eV": 2.21, "polarisation_of_plasmon_and_onset": "none, as they are those of the mean ε", "lowest_plasmon_eV": 18.9, "interband_onset_eV": null, "reflectance_percent": {"450 nm": 50, "550 nm": 51, "633 nm": 55, "650 nm": 56}, "permittivity_at_633_nm": {"ε1": -0.36, "ε2": 21}, "interband_ε2": {"0.5 eV": 62, "0.75 eV": 52, "1 eV": 43, "1.25 eV": 37, "1.5 eV": 29, "2 eV": 20, "3 eV": 13, "5 eV": 10}, "plasmonic_quality_−ε1/ε2_at_633_nm": 0.02, "colour_CIELAB": {"L*": 78, "a*": 0, "b*": 2, "C*": 2}, "sunlight_absorbed_by_an_opaque_piece_percent": 43, "daylight_through_a_10_nm_film_percent": 22, "width_of_hyperbolic_range_eV": 0.0, "absorption_of_a_small_sphere_in_water_um2_per_um3": {"400 to 700 nm": 14, "700 to 1350 nm": 4.4}, "mean_interband_ε2_from_800_to_2500_nm": 44}, "structure": {"cell": {"a": 7.367, "c": 3.678}, "sites": [["Hf", "3f", 0.4094, 0, 0], ["Hf", "3g", 0.7502, 0, 0.5], ["V", "1a", 0, 0, 0], ["As", "2d", "1/3", "2/3", 0.5]], "relaxed_in": "r²SCAN", "starting_structure": "a calculated one from the Open Quantum Materials Database"}, "ground_state": {"method": "r²SCAN", "program": "dft", "energy_above_hull_meV_per_atom": 78, "magnetic_order": "none"}, "notes_on_the_results": {"notes": ["The free electrons' plasma energy is 2.28 eV (2.2 across c and 2.4 along c). The mean ε₁ first rises through zero at 0.39 eV, but with an ε₂ of 75 that is too damped to count as a plasmon. The lowest zero that is sharp, or has little loss, is the plasmon at 18.90 eV.", "The mean ε₂ of the transitions between bands is already over 1 at 0.3 eV, the lowest energy that is looked at, so no onset is given. A clear window, in which it stays under 1 just above the plasmon, is looked for only where the plasmon lies under 5 eV.", "At 633 nm, by axis, ε is 2.7 + 20i across c and −6.5 + 23i along c. Depending on the polarisation, it reflects 52% across c and 62% along c, a contrast of 10 points.", "The absorption of a small sphere of it in water has no strong, clear peak between 0.5 and 5 eV, but rises to 49 μm² per μm³ by 5 eV. The sphere's plasmon needs ε₁ near −3.5 and a small ε₂.", "From 1.67 eV to 2.18 eV, ε₁ is negative for one polarisation and positive for another, and that is the widest of several such stretches. But to count as hyperbolic it has to be larger in size than ε₂ in both, and no such range is 0.05 eV wide. Within that stretch it comes nearest at 2.04 eV, where ε is 4.6 + 21i across c and −5.7 + 18i along c."]}, "run_times": {"this_property": ["r²SCAN single point with independent-particle optics (9 atoms, 432 k-points, 187 bands, k·p interpolation between the k-points): 2.9 min on 4 vCPUs (Intel Xeon)."]}}